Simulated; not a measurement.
{"formula": "GeIrTe", "space_group": "P2_1/c", "property": "orbital make-up of the electronic states", "method": {"name": "r²SCAN, with Löwdin's projections of the states", "program": "our DFT code", "known_error": "In our tests on 61 crystals, our DFT code and VASP agreed within 0.05 eV on a centre and 1 point on a share nine times in ten, but another choice of orbitals often changes a share by 10 to 60% of itself, and typically moves a centre by 0.1 eV, or by 0.3 for an early metal's d and 0.7 for a metal's p."}, "notes": ["Our DFT code projects the states on free atoms' orbitals, made orthogonal by Löwdin's method, and our own script averages over energy, so counts and shares are approximate.", "A shell's centre is the mean energy of the middle 80% of its filled states, over all its element's atoms, and its marks are the means around their 10% and 90% points. Its count includes its share of the bonds, so a formally empty shell has one too.", "Energies are from the valence-band top, and states are counted down to −12 eV, or −17 for Ge 4s, Ge 4p, Te 5s and Te 5p. A shell may have gaps between its marks, so its centre is a mean and needn't be a level. Weight in a distant band can pull a mark far out, and the centre too.", "The shares of the highest filled and the lowest empty state are means over any states that are degenerate with them. Those within 0.3 eV can differ, since a flatter band nearby can outweigh that state.", "The rest of the states lies in shells that aren't named, such as most elements' outer s, or in no orbital, as between the atoms. Most metals' empty p shells aren't projected on, so their neighbours' counts and shares take in part of that weight.", "These states are calculated without spin–orbit coupling, which would split Ir 5d and Te 5p."], "caution": "The crystal's structure or ground state is in some doubt; see the notes after the results.", "values": {"filled_shells": {"Ge 4s": {"electrons_per_atom": 1.5, "centre_eV": -8.37, "lower_mark_eV": -10.5, "upper_mark_eV": -3.4}, "Ge 4p": {"electrons_per_atom": 2.6, "centre_eV": -3.31, "lower_mark_eV": -7.8, "upper_mark_eV": -0.7}, "Ir 5d": {"electrons_per_atom": 8.1, "centre_eV": -2.92, "lower_mark_eV": -5.5, "upper_mark_eV": -1.2}, "Te 5s": {"electrons_per_atom": 1.8, "centre_eV": -11.81, "lower_mark_eV": -13.1, "upper_mark_eV": -6.5}, "Te 5p": {"electrons_per_atom": 4.0, "centre_eV": -3.63, "lower_mark_eV": -6.7, "upper_mark_eV": -0.8}}, "shares_within_0.3_eV_of_the_valence_band_top_percent": {"Te 5p": 40, "Ge 4p": 35, "Ir 5d": 18, "Ge 4s": 2, "Te 5s": 1, "the rest": 5}, "shares_within_0.3_eV_of_the_conduction_band_bottom_percent": {"Ir 5d": 48, "Te 5p": 18, "Ge 4p": 13, "Ge 4s": 9, "Te 5s": 7, "the rest": 5}, "shares_of_the_highest_filled_state_percent": {"Te 5p": 41, "Ge 4p": 35, "Ir 5d": 18, "Ge 4s": 1, "the rest": 4}, "shares_of_the_lowest_empty_state_percent": {"Ir 5d": 57, "Ge 4s": 19, "Te 5p": 10, "Te 5s": 9, "Ge 4p": 2, "the rest": 3}}, "structure": {"cell": {"a": 6.438, "b": 6.381, "c": 6.502, "beta": 114.48}, "sites": [["Ge", "4e", 0.1467, 0.1492, 0.3328], ["Ir", "4e", 0.2194, 0.0087, 0.7076], ["Te", "4e", 0.3404, 0.6218, 0.6352]], "relaxed_in": "r²SCAN", "starting_structure": "a calculated one from the Alexandria database"}, "ground_state": {"method": "r²SCAN", "program": "our DFT code", "energy_above_hull_meV_per_atom": 0, "magnetic_order": "none"}, "notes_on_the_results": {"notes": ["The remaining notes are on the crystal's structure and ground state.", "Learned potentials relaxed some other structures of this formula and put them higher, and DFT didn't calculate them, so one may still be lower.", "Without spin–orbit coupling, a narrow gap in r²SCAN of a compound of Sb, Te, Hg or Tl can be too wide as well as too narrow."]}, "run_times": {"this_property": ["Our DFT code, r²SCAN single point with density of states (12 atoms, 5×5×5 k-mesh, 900-point k-mesh for the density of states): 29 s on 16 vCPUs (AMD EPYC)."]}}